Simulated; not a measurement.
{"formula": "CeRu4P12", "space_group": "Im-3", "property": "relaxed structure and ground state", "method": {"name": "BLYP", "program": "dft", "in_general": "The crystal is relaxed with density functional theory in a plane-wave PAW code, using BLYP, a GGA functional, with spin. DFT starts from a learned potential's guess (PET-MAD or PET-OMat) where that lies near the starting structure, and from the starting structure too where the guess goes far. A few collinear magnetic orders are tried wherever a moment survives, and the relaxation keeps the starting symmetry unless such an order lowers it. All this is at 0 K, for perfectly ordered crystals, without zero-point energy, spin–orbit coupling, a Hubbard U or long-range dispersion forces."}, "notes": ["Ce's 4f electrons are in the valence. Functionals often place such levels poorly, and we haven't tested BLYP on them."], "structure": {"cell": {"a": 8.245}, "sites": [["Ce", "2a", 0, 0, 0], ["Ru", "8c", 0.25, 0.25, 0.25], ["P", "24g", 0, 0.1429, 0.355]], "relaxed_in": "BLYP", "starting_structure": "a calculated one from the Materials Project", "before_relaxation": {"space_group": "Im-3", "cell": {"a": 8.055}, "sites": [["Ce", "2a", 0, 0, 0], ["Ru", "8c", 0.25, 0.25, 0.25], ["P", "24g", 0, 0.1433, 0.3565]]}}, "values": {"volume_Å3_per_atom": 16.48, "density_g_per_cm3": 5.43, "formation_energy_eV_per_atom": -0.566, "band_gap_eV": 0.16, "least_direct_gap_eV": 0.16, "magnetic_order": "antiferromagnetic", "net_spin_moment_μB_per_formula_unit": 0.0, "largest_atomic_spin_moment_μB": 0.32}, "notes_on_the_results": {"notes": ["Relaxed CeRu₄P₁₂: space group Im-3, 17 atoms in the primitive cell, 16.48 Å³ per atom, 5.43 g/cm³", "Neighbours: Ce has 12 P at 3.15 Å and 8 Ru at 3.57 Å. Ru has 6 P at 2.40 Å and 2 Ce at 3.57 Å [RuP₆ octahedron, angles 83 to 97°]. P has 2 P at 2.36 and 2.39 Å, 2 Ru at 2.40 Å and 1 Ce at 3.15 Å.", "Formation energy: −0.566 eV per atom, from fcc Ce (space group Fm-3m), hcp Ru (space group P6_3/mmc) and black P (space group Cmce; measured enthalpies usually start from red P or else from white P, which lies higher).", "Magnetism: antiferromagnetic, with no net moment. Spins are opposed in all of the Ce–Ce pairs at 7.14 Å and in none at 8.24 Å. The spins form alternating (100) layers, 4.1 Å apart. The moments within atomic spheres, whose radii are about 0.4 of each atom's shortest bond and so grow with it, are Ce ±0.32 μB.", "This is the lowest state found from four collinear starts. With the full k-points, and relaxed only where that promised a gain, this state lies 1.5 meV per Ce below the state without moments. Relaxing this order promised next to no gain, so its structure is the one to which the parallel start relaxed.", "Band gap (BLYP): 0.16 eV, direct. That is in the zone of the magnetic cell, which is twice as large as the crystal's primitive cell and folds its bands."]}, "run_times": {"this_calculation": ["BLYP single point, 6 runs: from 2 s (17 atoms, 4×4×4 k-mesh, light settings) to 52 s (17 atoms, 4×4×4 k-mesh, spin-polarised, light settings) on 4 vCPUs, summing to 2.1 min.", "BLYP single point, 5 runs (spin-polarised): from 18 s to 67 s (both of those: 34 atoms, 108 k-points) on 16 vCPUs, summing to 3.0 min.", "BLYP relaxation (17 atoms, 5×5×5 k-mesh, 5 steps): 18 s on 4 vCPUs (AMD EPYC).", "BLYP single point with band energies, 6 runs (34 atoms, 108 k-points, spin-polarised): from 33 s (bands at 32 k-points) to 2.2 min (bands at 2 k-points) on 16 vCPUs, summing to 6.5 min.", "Together these used 2.7 vCPU-hours."]}}